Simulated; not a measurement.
{"formula": "NaPrO2", "space_group": "I4_1/amd", "property": "relaxed structure and formation energy", "method": {"name": "r²SCAN", "program": "our DFT code", "known_error": "On compounds of trivalent lanthanides with 4f in the core in our tests, it missed measured volumes by 1.5% and five formation enthalpies by 0.1 eV per atom on average. Its competing phases and elements may have used one too. Put on one zero, their energies agreed within 0.13 meV per atom in nine of ten, but about one magnetic run in fifty ended in another state."}, "notes": ["A learned potential took the relaxation's first steps, and DFT finished it. No distortion of lower symmetry was looked for, except any that an order of spins or orbitals brings, so the crystal may be unstable against one.", "The hull is built from a list of measured and predicted phases of these elements, in the same method. Most of those were relaxed by a learned potential and then loosely by DFT, which in a few left the potential's cell as it was.", "The formation energy is relative to bcc Na, double hcp Pr and O₂ molecules.", "Pr is calculated as trivalent, with its 4f electrons held in the core, so their moment and levels are left out. Its PAW file is pslibrary's, regenerated with an added f projector that was set by agreement with VASP.", "Holding 4f in the core leaves false steps in formation energy from one lanthanide to the next. In our tests against measurement, and relative to La₂O₃, the sesquioxides in plain r²SCAN are bound too weakly by 0.4 eV for each Pr, 0.25 for Nd and 0.1 for Sm, and too strongly by up to 0.1 for Tb to Er and 0.2 for Tm. Gd's and Lu's, with 4f in the valence, are 0.15 and 0.2 too weak on that scale. The steps are smaller in alloys. The energy above the hull mostly cancels these steps. A frozen 4f shell overstates the lanthanides' contraction. In our r²SCAN tests against measured cells, insulators' volumes were typically 2% too large with Pr or Nd and 1 to 2% too small with Dy to Tm, against 0.5% too large with Y, La or Lu. Pr's filled 4f level can really lie above the anions' bands, and narrow the gap greatly. Pr₂O₃'s measured optical gap is 3.9 eV (quoted by Boust et al., arXiv:2110.00400), while in our test HSE06 gave 5.3 with Pr's 4f shell frozen.", "The gap in r²SCAN is usually too narrow, unless a real 4f level lies inside it."], "values": {"formation_energy_eV_per_atom": -2.815, "energy_above_hull_meV_per_atom": 0, "band_gap_eV": 3.86, "gap_is_direct": false, "least_direct_gap_eV": 3.89, "density_g_per_cm3": 5.11, "volume_Å3_per_atom": 15.93, "magnetic_order_without_4f_moments": "none", "dimensions_of_bonding": 3, "is_polar": false, "nearest_neighbours_Å": {"Na–O": 2.42, "Pr–O": 2.42}, "neighbours": {"Na": "6 O (4 at 2.42 and 2 at 3.13 Å) [NaO₆ octahedron, uneven bonds, angles 82 to 98°]", "Pr": "6 O (4 at 2.42 and 2 at 2.44 Å) [PrO₆ octahedron, angles 82 to 98°]", "O": "3 Na (2 at 2.42 and 1 at 3.13 Å) and 3 Pr (2 at 2.42 and 1 at 2.44 Å)"}, "shortest_distances_of_other_pairs_Å": {"Na–Pr": 3.38, "Na–Na": 3.67, "Pr–Pr": 3.67}, "lowest_mixture_of_other_formulas": [{"formula": "Pr2O3", "space_group": "Ia-3", "share_of_atoms": 0.625, "formation_energy_eV_per_atom": -3.548, "structure_is_from": "the Materials Project"}, {"formula": "Na2O", "space_group": "Fm-3m", "share_of_atoms": 0.375, "formation_energy_eV_per_atom": -1.356, "structure_is_from": "the Materials Project"}], "energy_above_that_mixture_meV_per_atom": -89}, "structure": {"origin_choice": 2, "cell": {"a": 4.784, "c": 11.135}, "sites": [["Na", "4a", 0, 0.75, 0.125], ["Pr", "4b", 0, 0.25, 0.375], ["O", "8e", 0, 0.25, 0.156]], "relaxed_in": "r²SCAN", "before_relaxation": {"source": "a calculated one from the Materials Project", "space_group": "I4_1/amd", "origin_choice": 2, "cell": {"a": 4.77, "c": 11.14}, "sites": [["Na", "4a", 0, 0.75, 0.125], ["Pr", "4b", 0, 0.25, 0.375], ["O", "8e", 0, 0.25, 0.1566]]}}, "notes_on_the_results": {"notes": ["Through its 6 O, Na shares edges with 4 Na and 8 Pr, and corners with 4 Na (Na–O–Na 164°) and 2 Pr. Through its 6 O, Pr shares edges with 8 Na and 4 Pr, and corners with 2 Na and 4 Pr (Pr–O–Pr 164°).", "Learned potentials relaxed some other structures of this formula and put them higher, and DFT didn't calculate them, so one may still be lower. The nearest are in space groups C2/c and R-3m, and are estimated to lie about 25 and 45 meV per atom higher.", "The relaxed crystal is itself among the listed phases, one from the Materials Project, and the Materials Project or the COD lists a sample in its space group.", "No moments survive from a start with parallel spins.", "The band gap is indirect, from the zone-boundary point k = (0, 0, 1) to Γ. The least direct gap lies at Γ. Here k is in the reciprocal axes of the conventional cell."]}, "run_times": {"relaxation_and_ground_state": ["Our DFT code, r²SCAN single point, 2 runs (8 atoms): 7 s (75 k-points, spin-polarised) and 8 s (288 k-points) on 4 vCPUs (Intel Xeon).", "Our DFT code, r²SCAN relaxation (8 atoms, 75 k-points, 6 steps): 6 s on 4 vCPUs (AMD EPYC).", "Our DFT code, r²SCAN single point with band energies, 4 runs (8 atoms, 75 k-points): from 5 s (bands at 7 k-points) to 7 s (bands at 55 k-points) on 4 vCPUs, summing to 23 s.", "Together these used 2.9 vCPU-minutes."]}}